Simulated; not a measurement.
{"material": "amorphous Al₀.₈Mg₀.₂O₁.₄ on GaN", "family": "amorphous insulators on GaN and silicon carbide", "design": {"channel": "GaN", "host": "Al", "guest": "Mg", "share": 0.2, "nitrogen": 0}, "what": "one periodic stack of amorphous Al₀.₈Mg₀.₂O₁.₄ and GaN(0001), with two interfaces", "formula": "Al44Ga120Mg11H18N120O86", "method": "Quenched from the melt with the learned potential PET-MAD, and partly relaxed in r²SCAN with the channel's inner planes held. The barriers use this stack's line-up, HSE06 edges for the channel, and dielectric-dependent PBE0 edges for the vibrating glass. The channel is two mirrored halves, whose backs are capped with hydrogen and face each other across a gap.", "check_against_measurements": {"summary": "Barriers for holes were compared with 18 photoemission values from three groups, mostly of simple oxides on GaN. A change of insulator within one group's values was 0.63 eV off, against 1.03 eV for predicting no change, but among the metal oxides alone it was hardly better than predicting no change. Barriers for electrons failed the same check (1.6 eV off, no better than no change), and oxynitrides, the interface's own dipole and the other properties are unchecked.", "properties": {"barrier for holes": {"bar": "missed, with an error in a change of 0.63 eV, where 0.5 was allowed and predicting no change gives 1.03", "least_change_taken_as_resolved": "0.65 eV"}}, "failed": {"barrier for electrons": "an error in a change of 1.63 eV, against a bar of 0.50 and 1.60 for predicting no change"}}, "known_limit": "Against 12 measured cases on GaN and SiC, ten of this method's conduction edges were within about 0.8 eV, as often high as low. MgO's was about 3 eV too low, and that of an oxide of Al and Ti 1.5 eV too high. So a change in the barrier for electrons between insulators was no better than predicting none.", "caveats": ["By our own rule, a cell is partly crystallised if its cations' strongest Bragg peak is over half a perfect crystal's. Glassy ones have 0.15 to 0.4 of it, and some lie between.", "The hybrid's gaps of these glasses can miss those of real films by about 2 eV either way. Silica's is 9.9 eV against a measured 8.9 (Afanas'ev and Stesmans, 2000), and MgO's barriers on GaN are 2.3 eV for holes and 0.1 for electrons, against a measured 1.2 and 2.8 (Supardan and colleagues, 2019)."], "against_photoemission": "This very pair wasn't compared. In the check's Al₂O₃ on GaN, the insulator's conduction edge over the channel's valence edge is 0.13 eV above the median of 3 series of measurements (whose values span 0.8 eV), and the barrier for holes is within 0.1 eV of the median of 2 series of measurements (whose values span 0.8 eV). This design may miss by another amount.", "quench_ps": 14.1, "partly_crystallised": false, "strongest_bragg_peak_of_the_cations": 0.215, "barriers_ev": {"electrons": 2.101, "holes": 1.728}, "r2scan_gap_at_one_k_point_ev": 2.38, "largest_force_left_ev_angstrom": 0.122, "structure_from_learned_potential": {"lattice_angstrom": [[9.567, 5.524, 0.0], [-9.567, 5.524, 0.0], [0.0, 0.0, 46.17]], "sites_fractional": [["Ga", 0.0049, 0.5042, 0.6053], ["Ga", 0.1598, 0.8352, 0.6077], ["Ga", 0.9996, 0.997, 0.6069], ["Ga", 0.167, 0.3306, 0.6077], ["Ga", 0.3348, 0.6674, 0.6069], ["Ga", 0.3379, 0.1695, 0.6065], ["Ga", 0.5013, 0.5109, 0.6102], ["Ga", 0.6735, 0.8351, 0.6064], ["Ga", 0.4998, 0.9981, 0.6109], ["Ga", 0.6657, 0.3286, 0.607], ["Ga", 0.8264, 0.6576, 0.6081], ["Ga", 0.8357, 0.1703, 0.6064], ["N", 0.1702, 0.6727, 0.5935], ["N", 0.3334, 0.9974, 0.595], ["N", 0.1692, 0.1669, 0.5934], ["N", 0.3317, 0.4991, 0.5944], ["N", 0.503, 0.8348, 0.595], ["N", 0.504, 0.3426, 0.5947], ["N", 0.6674, 0.6663, 0.5931], ["N", 0.8376, 0.005, 0.593], ["N", 0.6634, 0.1614, 0.5938], ["N", 0.8337, 0.4964, 0.5941], ["N", 0.9915, 0.8249, 0.5934], ["N", 0.0033, 0.3362, 0.5932], ["Ga", 0.1676, 0.668, 0.5512], ["Ga", 0.3338, 0.9993, 0.552], ["Ga", 0.1669, 0.1668, 0.5514], ["Ga", 0.3335, 0.4995, 0.5518], ["Ga", 0.5007, 0.8344, 0.552], ["Ga", 0.5007, 0.3356, 0.552], ["Ga", 0.6666, 0.666, 0.5513], ["Ga", 0.8342, 0.0007, 0.5511], ["Ga", 0.6657, 0.1653, 0.5516], ["Ga", 0.8331, 0.4998, 0.5514], ["Ga", 0.9986, 0.8319, 0.5513], ["Ga", 0.0007, 0.3333, 0.551], ["N", 0.0, 0.5, 0.5376], ["N", 0.1667, 0.8333, 0.5376], ["N", 0.0, 0.0, 0.5376], ["N", 0.1667, 0.3333, 0.5376], ["N", 0.3333, 0.6667, 0.5376], ["N", 0.3333, 0.1667, 0.5376], ["N", 0.5, 0.5, 0.5376], ["N", 0.6667, 0.8333, 0.5376], ["N", 0.5, 0.0, 0.5376], ["N", 0.6667, 0.3333, 0.5376], ["N", 0.8333, 0.6667, 0.5376], ["N", 0.8333, 0.1667, 0.5376], ["Ga", 0.0, 0.5, 0.4952], ["Ga", 0.1667, 0.8333, 0.4952], ["Ga", 0.0, 0.0, 0.4952], ["Ga", 0.1667, 0.3333, 0.4952], ["Ga", 0.3333, 0.6667, 0.4952], ["Ga", 0.3333, 0.1667, 0.4952], ["Ga", 0.5, 0.5, 0.4952], ["Ga", 0.6667, 0.8333, 0.4952], ["Ga", 0.5, 0.0, 0.4952], ["Ga", 0.6667, 0.3333, 0.4952], ["Ga", 0.8333, 0.6667, 0.4952], ["Ga", 0.8333, 0.1667, 0.4952], ["N", 0.1667, 0.6667, 0.4813], ["N", 0.3333, 1.0, 0.4813], ["N", 0.1667, 0.1667, 0.4813], ["N", 0.3333, 0.5, 0.4813], ["N", 0.5, 0.8333, 0.4813], ["N", 0.5, 0.3333, 0.4813], ["N", 0.6667, 0.6667, 0.4813], ["N", 0.8333, 1.0, 0.4813], ["N", 0.6667, 0.1667, 0.4813], ["N", 0.8333, 0.5, 0.4813], ["N", 0.0, 0.8333, 0.4813], ["N", 1.0, 0.3333, 0.4813], ["Ga", 0.1667, 0.6667, 0.4389], ["Ga", 0.3333, 1.0, 0.4389], ["Ga", 0.1667, 0.1667, 0.4389], ["Ga", 0.3333, 0.5, 0.4389], ["Ga", 0.5, 0.8333, 0.4389], ["Ga", 0.5, 0.3333, 0.4389], ["Ga", 0.6667, 0.6667, 0.4389], ["Ga", 0.8333, 1.0, 0.4389], ["Ga", 0.6667, 0.1667, 0.4389], ["Ga", 0.8333, 0.5, 0.4389], ["Ga", 0.0, 0.8333, 0.4389], ["Ga", 1.0, 0.3333, 0.4389], ["N", 0.0, 0.5, 0.4251], ["N", 0.1667, 0.8333, 0.4251], ["N", 0.0, 0.0, 0.4251], ["N", 0.1667, 0.3333, 0.4251], ["N", 0.3333, 0.6667, 0.4251], ["N", 0.3333, 0.1667, 0.4251], ["N", 0.5, 0.5, 0.4251], ["N", 0.6667, 0.8333, 0.4251], ["N", 0.5, 0.0, 0.4251], ["N", 0.6667, 0.3333, 0.4251], ["N", 0.8333, 0.6667, 0.4251], ["N", 0.8333, 0.1667, 0.4251], ["Ga", 0.0, 0.5, 0.3827], ["Ga", 0.1667, 0.8333, 0.3827], ["Ga", 0.0, 0.0, 0.3827], ["Ga", 0.1667, 0.3333, 0.3827], ["Ga", 0.3333, 0.6667, 0.3827], ["Ga", 0.3333, 0.1667, 0.3827], ["Ga", 0.5, 0.5, 0.3827], ["Ga", 0.6667, 0.8333, 0.3827], ["Ga", 0.5, 0.0, 0.3827], ["Ga", 0.6667, 0.3333, 0.3827], ["Ga", 0.8333, 0.6667, 0.3827], ["Ga", 0.8333, 0.1667, 0.3827], ["N", 0.1667, 0.6667, 0.3688], ["N", 0.3333, 1.0, 0.3688], ["N", 0.1667, 0.1667, 0.3688], ["N", 0.3333, 0.5, 0.3688], ["N", 0.5, 0.8333, 0.3688], ["N", 0.5, 0.3333, 0.3688], ["N", 0.6667, 0.6667, 0.3688], ["N", 0.8333, 1.0, 0.3688], ["N", 0.6667, 0.1667, 0.3688], ["N", 0.8333, 0.5, 0.3688], ["N", 0.0, 0.8333, 0.3688], ["N", 1.0, 0.3333, 0.3688], ["H", 0.3333, 1.0, 0.3467], ["H", 0.1667, 0.1667, 0.3467], ["H", 0.3333, 0.5, 0.3467], ["H", 0.5, 0.8333, 0.3467], ["H", 0.6667, 0.6667, 0.3467], ["H", 0.6667, 0.1667, 0.3467], ["H", 0.8333, 0.5, 0.3467], ["H", 0.0, 0.8333, 0.3467], ["H", 1.0, 0.3333, 0.3467], ["Ga", 0.0024, 0.4993, 0.0024], ["Ga", 0.1654, 0.8278, 0.0003], ["Ga", 0.0075, 0.0022, 0.9995], ["Ga", 0.1686, 0.3298, 0.0009], ["Ga", 0.3363, 0.6731, 0.0009], ["Ga", 0.3379, 0.1633, 0.9954], ["Ga", 0.4939, 0.4953, 0.0006], ["Ga", 0.6676, 0.8308, 0.0001], ["Ga", 0.5094, 0.0044, 0.0003], ["Ga", 0.6719, 0.3369, 0.9973], ["Ga", 0.8319, 0.6711, 0.0017], ["Ga", 0.8386, 0.167, 0.0026], ["N", 0.1689, 0.6661, 0.0153], ["N", 0.3362, 0.9974, 0.0118], ["N", 0.1753, 0.1668, 0.0135], ["N", 0.3311, 0.5022, 0.0136], ["N", 0.5043, 0.8361, 0.0145], ["N", 0.5026, 0.3308, 0.0119], ["N", 0.661, 0.6623, 0.0147], ["N", 0.8362, 0.9965, 0.0132], ["N", 0.6717, 0.1732, 0.014], ["N", 0.8338, 0.5021, 0.0129], ["N", 0.0026, 0.8344, 0.0149], ["N", 0.0046, 0.333, 0.0156], ["Ga", 0.1673, 0.6671, 0.0569], ["Ga", 0.3336, 0.0002, 0.0552], ["Ga", 0.1684, 0.1664, 0.0558], ["Ga", 0.3329, 0.5004, 0.0562], ["Ga", 0.5007, 0.8338, 0.0565], ["Ga", 0.5002, 0.3321, 0.0551], ["Ga", 0.6656, 0.6661, 0.0566], ["Ga", 0.8339, 0.9989, 0.0561], ["Ga", 0.6671, 0.1681, 0.0563], ["Ga", 0.8326, 0.4997, 0.056], ["Ga", 0.0007, 0.8338, 0.0565], ["Ga", 0.0012, 0.3334, 0.0571], ["N", 0.0, 0.5, 0.0701], ["N", 0.1667, 0.8333, 0.0701], ["N", 0.0, 0.0, 0.0701], ["N", 0.1667, 0.3333, 0.0701], ["N", 0.3333, 0.6667, 0.0701], ["N", 0.3333, 0.1667, 0.0701], ["N", 0.5, 0.5, 0.0701], ["N", 0.6667, 0.8333, 0.0701], ["N", 0.5, 0.0, 0.0701], ["N", 0.6667, 0.3333, 0.0701], ["N", 0.8333, 0.6667, 0.0701], ["N", 0.8333, 0.1667, 0.0701], ["Ga", 0.0, 0.5, 0.1125], ["Ga", 0.1667, 0.8333, 0.1125], ["Ga", 0.0, 0.0, 0.1125], ["Ga", 0.1667, 0.3333, 0.1125], ["Ga", 0.3333, 0.6667, 0.1125], ["Ga", 0.3333, 0.1667, 0.1125], ["Ga", 0.5, 0.5, 0.1125], ["Ga", 0.6667, 0.8333, 0.1125], ["Ga", 0.5, 0.0, 0.1125], ["Ga", 0.6667, 0.3333, 0.1125], ["Ga", 0.8333, 0.6667, 0.1125], ["Ga", 0.8333, 0.1667, 0.1125], ["N", 0.1667, 0.6667, 0.1264], ["N", 0.3333, 1.0, 0.1264], ["N", 0.1667, 0.1667, 0.1264], ["N", 0.3333, 0.5, 0.1264], ["N", 0.5, 0.8333, 0.1264], ["N", 0.5, 0.3333, 0.1264], ["N", 0.6667, 0.6667, 0.1264], ["N", 0.8333, 1.0, 0.1264], ["N", 0.6667, 0.1667, 0.1264], ["N", 0.8333, 0.5, 0.1264], ["N", 0.0, 0.8333, 0.1264], ["N", 1.0, 0.3333, 0.1264], ["Ga", 0.1667, 0.6667, 0.1688], ["Ga", 0.3333, 1.0, 0.1688], ["Ga", 0.1667, 0.1667, 0.1688], ["Ga", 0.3333, 0.5, 0.1688], ["Ga", 0.5, 0.8333, 0.1688], ["Ga", 0.5, 0.3333, 0.1688], ["Ga", 0.6667, 0.6667, 0.1688], ["Ga", 0.8333, 1.0, 0.1688], ["Ga", 0.6667, 0.1667, 0.1688], ["Ga", 0.8333, 0.5, 0.1688], ["Ga", 0.0, 0.8333, 0.1688], ["Ga", 1.0, 0.3333, 0.1688], ["N", 0.0, 0.5, 0.1826], ["N", 0.1667, 0.8333, 0.1826], ["N", 0.0, 0.0, 0.1826], ["N", 0.1667, 0.3333, 0.1826], ["N", 0.3333, 0.6667, 0.1826], ["N", 0.3333, 0.1667, 0.1826], ["N", 0.5, 0.5, 0.1826], ["N", 0.6667, 0.8333, 0.1826], ["N", 0.5, 0.0, 0.1826], ["N", 0.6667, 0.3333, 0.1826], ["N", 0.8333, 0.6667, 0.1826], ["N", 0.8333, 0.1667, 0.1826], ["Ga", 0.0, 0.5, 0.225], ["Ga", 0.1667, 0.8333, 0.225], ["Ga", 0.0, 0.0, 0.225], ["Ga", 0.1667, 0.3333, 0.225], ["Ga", 0.3333, 0.6667, 0.225], ["Ga", 0.3333, 0.1667, 0.225], ["Ga", 0.5, 0.5, 0.225], ["Ga", 0.6667, 0.8333, 0.225], ["Ga", 0.5, 0.0, 0.225], ["Ga", 0.6667, 0.3333, 0.225], ["Ga", 0.8333, 0.6667, 0.225], ["Ga", 0.8333, 0.1667, 0.225], ["N", 0.1667, 0.6667, 0.2389], ["N", 0.3333, 1.0, 0.2389], ["N", 0.1667, 0.1667, 0.2389], ["N", 0.3333, 0.5, 0.2389], ["N", 0.5, 0.8333, 0.2389], ["N", 0.5, 0.3333, 0.2389], ["N", 0.6667, 0.6667, 0.2389], ["N", 0.8333, 1.0, 0.2389], ["N", 0.6667, 0.1667, 0.2389], ["N", 0.8333, 0.5, 0.2389], ["N", 0.0, 0.8333, 0.2389], ["N", 1.0, 0.3333, 0.2389], ["H", 0.3333, 1.0, 0.261], ["H", 0.1667, 0.1667, 0.261], ["H", 0.3333, 0.5, 0.261], ["H", 0.5, 0.8333, 0.261], ["H", 0.6667, 0.6667, 0.261], ["H", 0.6667, 0.1667, 0.261], ["H", 0.8333, 0.5, 0.261], ["H", 0.0, 0.8333, 0.261], ["H", 1.0, 0.3333, 0.261], ["Al", 0.4195, 0.3407, 0.8821], ["O", 0.4773, 0.502, 0.9608], ["O", 0.0257, 0.4934, 0.9633], ["O", 0.2827, 0.2807, 0.6997], ["Mg", 0.7856, 0.9132, 0.8565], ["Al", 0.4371, 0.9188, 0.6883], ["O", 0.5158, 0.302, 0.9073], ["O", 0.0702, 0.483, 0.8093], ["Al", 0.6096, 0.6391, 0.7366], ["O", 0.706, 0.5847, 0.9198], ["Al", 0.6682, 0.4572, 0.8026], ["O", 0.799, 0.4589, 0.8923], ["Al", 0.6264, 0.6507, 0.944], ["O", 0.1805, 0.4908, 0.9264], ["O", 0.5635, 0.2094, 0.7515], ["O", 0.964, 0.3505, 0.8635], ["O", 0.3397, 0.5239, 0.6992], ["O", 0.4265, 0.0737, 0.6965], ["O", 0.8786, 0.3023, 0.7412], ["O", 0.1254, 0.673, 0.9085], ["Al", 0.7282, 0.4546, 0.6706], ["Al", 0.3282, 0.4658, 0.9323], ["Al", 0.9068, 0.2043, 0.8875], ["Al", 0.7216, 0.187, 0.9421], ["Mg", 0.8192, 0.7719, 0.7879], ["O", 0.319, 0.9984, 0.803], ["O", 0.5126, 0.5834, 0.648], ["O", 0.7475, 0.8199, 0.897], ["O", 0.5654, 0.017, 0.9612], ["O", 0.4988, 0.453, 0.7396], ["O", 0.5585, 0.4877, 0.8629], ["O", 0.8616, 0.1945, 0.9635], ["O", 0.0225, 0.1531, 0.9008], ["O", 0.768, 0.0218, 0.7555], ["O", 0.7773, 0.0493, 0.7034], ["Al", 0.004, 0.3416, 0.6585], ["O", 0.6608, 0.6145, 0.8083], ["O", 0.5818, 0.7511, 0.8531], ["Al", 0.9619, 0.3146, 0.8264], ["O", 0.3387, 0.7242, 0.9605], ["Al", 0.578, 0.0183, 0.8829], ["O", 0.0448, 0.9457, 0.7478], ["O", 0.122, 0.7974, 0.648], ["O", 0.0088, 0.7839, 0.8003], ["O", 0.6026, 0.6237, 0.6977], ["O", 0.0704, 0.5938, 0.7423], ["Al", 0.2496, 0.5793, 0.8149], ["O", 0.7149, 0.8515, 0.6449], ["O", 0.8618, 0.8255, 0.6884], ["Mg", 0.7451, 0.2823, 0.7706], ["O", 0.4933, 0.9454, 0.7299], ["Al", 0.0362, 0.8745, 0.6723], ["O", 0.3594, 0.5233, 0.8252], ["O", 0.0706, 0.2105, 0.7293], ["O", 0.6918, 0.3296, 0.9549], ["O", 0.0346, 0.5085, 0.646], ["O", 0.2581, 0.8882, 0.7501], ["Al", 0.9945, 0.8264, 0.9494], ["O", 0.8484, 0.6818, 0.8598], ["O", 0.1437, 0.3125, 0.6485], ["Mg", 0.3388, 0.1768, 0.8172], ["O", 0.2629, 0.7635, 0.6936], ["Al", 0.5061, 0.8485, 0.945], ["O", 0.7933, 0.4763, 0.777], ["O", 0.7525, 0.0635, 0.8731], ["O", 0.8483, 0.4719, 0.6953], ["Mg", 0.7138, 0.0095, 0.6641], ["O", 0.4718, 0.9748, 0.8534], ["Al", 0.1641, 0.6411, 0.9435], ["Al", 0.5665, 0.7486, 0.891], ["Al", 0.0244, 0.3447, 0.9456], ["O", 0.9988, 0.8212, 0.9112], ["Al", 0.7108, 0.7153, 0.6665], ["O", 0.8244, 0.9453, 0.8076], ["O", 0.1607, 0.3113, 0.9604], ["O", 0.5538, 0.3652, 0.6854], ["Al", 0.6827, 0.4144, 0.9215], ["Mg", 0.9945, 0.5856, 0.7839], ["O", 0.3203, 0.6747, 0.6475], ["Al", 0.9509, 0.4503, 0.7197], ["Al", 0.169, 0.9502, 0.7787], ["O", 0.4909, 0.3334, 0.7949], ["O", 0.7247, 0.4026, 0.832], ["O", 0.1139, 0.7725, 0.9619], ["O", 0.0287, 0.7587, 0.7046], ["Mg", 0.4329, 0.821, 0.7664], ["O", 0.8222, 0.21, 0.8021], ["O", 0.9938, 0.9592, 0.8477], ["Mg", 0.9894, 0.4859, 0.893], ["Al", 0.6381, 0.9174, 0.7255], ["Al", 0.4121, 0.924, 0.8188], ["O", 0.7767, 0.6114, 0.6487], ["O", 0.5193, 0.8662, 0.9066], ["Al", 0.7293, 0.4941, 0.8613], ["Al", 0.4958, 0.1956, 0.667], ["Al", 0.4361, 0.654, 0.6728], ["O", 0.5384, 0.83, 0.6875], ["O", 0.3557, 0.1766, 0.6458], ["Al", 0.8873, 0.1549, 0.7317], ["O", 0.4814, 0.6179, 0.9166], ["O", 0.2927, 0.9919, 0.9083], ["Al", 0.0068, 0.0581, 0.8156], ["Al", 0.8313, 0.7239, 0.8968], ["O", 0.784, 0.7187, 0.7472], ["O", 0.6256, 0.8001, 0.9601], ["Al", 0.1614, 0.8359, 0.8948], ["O", 0.2984, 0.3306, 0.9083], ["Mg", 0.1574, 0.159, 0.9338], ["O", 0.8524, 0.192, 0.6465], ["O", 0.8873, 0.2961, 0.9178], ["Al", 0.4307, 0.1322, 0.9245], ["O", 0.5162, 0.013, 0.6522], ["O", 0.6627, 0.307, 0.6468], ["O", 0.8201, 0.7169, 0.9636], ["O", 0.1437, 0.8094, 0.8577], ["O", 0.3163, 0.2207, 0.8562], ["Al", 0.4558, 0.4357, 0.7004], ["Al", 0.009, 0.8072, 0.84], ["O", 0.5947, 0.1302, 0.9129], ["Al", 0.4198, 0.0597, 0.7358], ["O", 0.1494, 0.0853, 0.7962], ["Al", 0.5335, 0.5933, 0.835], ["Al", 0.4724, 0.3004, 0.7581], ["O", 0.1369, 0.0212, 0.6941], ["Al", 0.1685, 0.6753, 0.6608], ["Mg", 0.189, 0.1621, 0.6634], ["O", 0.0421, 0.996, 0.9605], ["O", 0.3154, 0.1485, 0.7465], ["Mg", 0.1278, 0.1634, 0.8669], ["Al", 0.16, 0.7559, 0.7243], ["Al", 0.1618, 0.1089, 0.7264], ["Al", 0.1837, 0.3634, 0.7061], ["O", 0.5536, 0.7553, 0.7464], ["O", 0.3513, 0.1599, 0.9558], ["O", 0.3139, 0.7457, 0.8022], ["O", 0.0385, 0.9899, 0.6443], ["O", 0.0485, 0.395, 0.6953], ["O", 0.0411, 0.211, 0.8323], ["Al", 0.924, 0.8129, 0.7235], ["O", 0.5572, 0.9588, 0.7954], ["Al", 0.736, 0.0311, 0.7927]]}, "structure_after_r2scan": {"lattice_angstrom": [[9.567, 5.524, 0.0], [-9.567, 5.524, 0.0], [0.0, 0.0, 46.17]], "sites_fractional": [["Ga", 0.0029, 0.5029, 0.6056], ["Ga", 0.1578, 0.8339, 0.6082], ["Ga", 0.9978, 0.9956, 0.6073], ["Ga", 0.1644, 0.3293, 0.6079], ["Ga", 0.3326, 0.6667, 0.6074], ["Ga", 0.3358, 0.1684, 0.6068], ["Ga", 0.499, 0.5104, 0.6103], ["Ga", 0.6717, 0.8337, 0.6067], ["Ga", 0.4977, 0.997, 0.611], ["Ga", 0.6633, 0.3277, 0.6073], ["Ga", 0.8243, 0.6565, 0.6084], ["Ga", 0.8335, 0.169, 0.6067], ["N", 0.1682, 0.6715, 0.5936], ["N", 0.3313, 0.9963, 0.5951], ["N", 0.1671, 0.1658, 0.5935], ["N", 0.3292, 0.4985, 0.5946], ["N", 0.5011, 0.8335, 0.5951], ["N", 0.5019, 0.3418, 0.5948], ["N", 0.6658, 0.6652, 0.5932], ["N", 0.8361, 0.0039, 0.5932], ["N", 0.6616, 0.1608, 0.5939], ["N", 0.8319, 0.4955, 0.5943], ["N", 0.9899, 0.8236, 0.5935], ["N", 0.0011, 0.3351, 0.5932], ["Ga", 0.1675, 0.6681, 0.5514], ["Ga", 0.3337, 0.9992, 0.5522], ["Ga", 0.1668, 0.1668, 0.5516], ["Ga", 0.3333, 0.4994, 0.552], ["Ga", 0.5006, 0.8345, 0.5522], ["Ga", 0.5006, 0.3357, 0.5522], ["Ga", 0.6666, 0.666, 0.5515], ["Ga", 0.8342, 0.0007, 0.5514], ["Ga", 0.6655, 0.1652, 0.5518], ["Ga", 0.833, 0.4999, 0.5516], ["Ga", 0.9984, 0.8317, 0.5516], ["Ga", 0.0006, 0.3332, 0.5512], ["N", 0.0, 0.5, 0.5376], ["N", 0.1667, 0.8333, 0.5376], ["N", 0.0, 0.0, 0.5376], ["N", 0.1667, 0.3333, 0.5376], ["N", 0.3333, 0.6667, 0.5376], ["N", 0.3333, 0.1667, 0.5376], ["N", 0.5, 0.5, 0.5376], ["N", 0.6667, 0.8333, 0.5376], ["N", 0.5, 0.0, 0.5376], ["N", 0.6667, 0.3333, 0.5376], ["N", 0.8333, 0.6667, 0.5376], ["N", 0.8333, 0.1667, 0.5376], ["Ga", 0.0, 0.5, 0.4952], ["Ga", 0.1667, 0.8333, 0.4952], ["Ga", 0.0, 0.0, 0.4952], ["Ga", 0.1667, 0.3333, 0.4952], ["Ga", 0.3333, 0.6667, 0.4952], ["Ga", 0.3333, 0.1667, 0.4952], ["Ga", 0.5, 0.5, 0.4952], ["Ga", 0.6667, 0.8333, 0.4952], ["Ga", 0.5, 0.0, 0.4952], ["Ga", 0.6667, 0.3333, 0.4952], ["Ga", 0.8333, 0.6667, 0.4952], ["Ga", 0.8333, 0.1667, 0.4952], ["N", 0.1667, 0.6667, 0.4813], ["N", 0.3333, 1.0, 0.4813], ["N", 0.1667, 0.1667, 0.4813], ["N", 0.3333, 0.5, 0.4813], ["N", 0.5, 0.8333, 0.4813], ["N", 0.5, 0.3333, 0.4813], ["N", 0.6667, 0.6667, 0.4813], ["N", 0.8333, 1.0, 0.4813], ["N", 0.6667, 0.1667, 0.4813], ["N", 0.8333, 0.5, 0.4813], ["N", 0.0, 0.8333, 0.4813], ["N", 1.0, 0.3333, 0.4813], ["Ga", 0.1667, 0.6667, 0.4389], ["Ga", 0.3333, 1.0, 0.4389], ["Ga", 0.1667, 0.1667, 0.4389], ["Ga", 0.3333, 0.5, 0.4389], ["Ga", 0.5, 0.8333, 0.4389], ["Ga", 0.5, 0.3333, 0.4389], ["Ga", 0.6667, 0.6667, 0.4389], ["Ga", 0.8333, 1.0, 0.4389], ["Ga", 0.6667, 0.1667, 0.4389], ["Ga", 0.8333, 0.5, 0.4389], ["Ga", 0.0, 0.8333, 0.4389], ["Ga", 1.0, 0.3333, 0.4389], ["N", 0.0, 0.5, 0.4251], ["N", 0.1667, 0.8333, 0.4251], ["N", 0.0, 0.0, 0.4251], ["N", 0.1667, 0.3333, 0.4251], ["N", 0.3333, 0.6667, 0.4251], ["N", 0.3333, 0.1667, 0.4251], ["N", 0.5, 0.5, 0.4251], ["N", 0.6667, 0.8333, 0.4251], ["N", 0.5, 0.0, 0.4251], ["N", 0.6667, 0.3333, 0.4251], ["N", 0.8333, 0.6667, 0.4251], ["N", 0.8333, 0.1667, 0.4251], ["Ga", 0.0, 0.5, 0.3827], ["Ga", 0.1667, 0.8333, 0.3827], ["Ga", 0.0, 0.0, 0.3827], ["Ga", 0.1667, 0.3333, 0.3827], ["Ga", 0.3333, 0.6667, 0.3827], ["Ga", 0.3333, 0.1667, 0.3827], ["Ga", 0.5, 0.5, 0.3827], ["Ga", 0.6667, 0.8333, 0.3827], ["Ga", 0.5, 0.0, 0.3827], ["Ga", 0.6667, 0.3333, 0.3827], ["Ga", 0.8333, 0.6667, 0.3827], ["Ga", 0.8333, 0.1667, 0.3827], ["N", 0.1667, 0.6667, 0.3688], ["N", 0.3333, 1.0, 0.3688], ["N", 0.1667, 0.1667, 0.3688], ["N", 0.3333, 0.5, 0.3688], ["N", 0.5, 0.8333, 0.3688], ["N", 0.5, 0.3333, 0.3688], ["N", 0.6667, 0.6667, 0.3688], ["N", 0.8333, 1.0, 0.3688], ["N", 0.6667, 0.1667, 0.3688], ["N", 0.8333, 0.5, 0.3688], ["N", 0.0, 0.8333, 0.3688], ["N", 1.0, 0.3333, 0.3688], ["H", 0.3333, 1.0, 0.3467], ["H", 0.1667, 0.1667, 0.3467], ["H", 0.3333, 0.5, 0.3467], ["H", 0.5, 0.8333, 0.3467], ["H", 0.6667, 0.6667, 0.3467], ["H", 0.6667, 0.1667, 0.3467], ["H", 0.8333, 0.5, 0.3467], ["H", 0.0, 0.8333, 0.3467], ["H", 1.0, 0.3333, 0.3467], ["Ga", 0.0019, 0.5004, 0.0021], ["Ga", 0.1645, 0.8285, 1.0], ["Ga", 0.0068, 0.003, 0.9992], ["Ga", 0.1673, 0.3306, 0.0005], ["Ga", 0.3356, 0.6744, 0.0006], ["Ga", 0.3371, 0.1642, 0.9953], ["Ga", 0.4932, 0.4966, 0.0003], ["Ga", 0.6666, 0.8315, 0.9997], ["Ga", 0.5087, 0.0051, 0.0001], ["Ga", 0.6708, 0.3376, 0.997], ["Ga", 0.8311, 0.6721, 0.0014], ["Ga", 0.8373, 0.1682, 0.0021], ["N", 0.1685, 0.6672, 0.0151], ["N", 0.3355, 0.998, 0.0117], ["N", 0.1744, 0.1678, 0.0134], ["N", 0.3301, 0.503, 0.0134], ["N", 0.5037, 0.8368, 0.0144], ["N", 0.502, 0.332, 0.0118], ["N", 0.6604, 0.6636, 0.0146], ["N", 0.8353, 0.9977, 0.0129], ["N", 0.6709, 0.1741, 0.0139], ["N", 0.8332, 0.5029, 0.0127], ["N", 0.002, 0.8352, 0.0148], ["N", 0.0036, 0.3338, 0.0154], ["Ga", 0.1674, 0.6672, 0.0567], ["Ga", 0.3335, 0.0002, 0.055], ["Ga", 0.1684, 0.1665, 0.0555], ["Ga", 0.3327, 0.5005, 0.056], ["Ga", 0.5006, 0.8339, 0.0563], ["Ga", 0.5001, 0.3321, 0.0549], ["Ga", 0.6655, 0.6662, 0.0564], ["Ga", 0.8339, 0.9989, 0.0558], ["Ga", 0.667, 0.1682, 0.0561], ["Ga", 0.8324, 0.4997, 0.0557], ["Ga", 0.0007, 0.8339, 0.0563], ["Ga", 0.0012, 0.3335, 0.0569], ["N", 0.0, 0.5, 0.0701], ["N", 0.1667, 0.8333, 0.0701], ["N", 0.0, 0.0, 0.0701], ["N", 0.1667, 0.3333, 0.0701], ["N", 0.3333, 0.6667, 0.0701], ["N", 0.3333, 0.1667, 0.0701], ["N", 0.5, 0.5, 0.0701], ["N", 0.6667, 0.8333, 0.0701], ["N", 0.5, 0.0, 0.0701], ["N", 0.6667, 0.3333, 0.0701], ["N", 0.8333, 0.6667, 0.0701], ["N", 0.8333, 0.1667, 0.0701], ["Ga", 0.0, 0.5, 0.1125], ["Ga", 0.1667, 0.8333, 0.1125], ["Ga", 0.0, 0.0, 0.1125], ["Ga", 0.1667, 0.3333, 0.1125], ["Ga", 0.3333, 0.6667, 0.1125], ["Ga", 0.3333, 0.1667, 0.1125], ["Ga", 0.5, 0.5, 0.1125], ["Ga", 0.6667, 0.8333, 0.1125], ["Ga", 0.5, 0.0, 0.1125], ["Ga", 0.6667, 0.3333, 0.1125], ["Ga", 0.8333, 0.6667, 0.1125], ["Ga", 0.8333, 0.1667, 0.1125], ["N", 0.1667, 0.6667, 0.1264], ["N", 0.3333, 1.0, 0.1264], ["N", 0.1667, 0.1667, 0.1264], ["N", 0.3333, 0.5, 0.1264], ["N", 0.5, 0.8333, 0.1264], ["N", 0.5, 0.3333, 0.1264], ["N", 0.6667, 0.6667, 0.1264], ["N", 0.8333, 1.0, 0.1264], ["N", 0.6667, 0.1667, 0.1264], ["N", 0.8333, 0.5, 0.1264], ["N", 0.0, 0.8333, 0.1264], ["N", 1.0, 0.3333, 0.1264], ["Ga", 0.1667, 0.6667, 0.1688], ["Ga", 0.3333, 1.0, 0.1688], ["Ga", 0.1667, 0.1667, 0.1688], ["Ga", 0.3333, 0.5, 0.1688], ["Ga", 0.5, 0.8333, 0.1688], ["Ga", 0.5, 0.3333, 0.1688], ["Ga", 0.6667, 0.6667, 0.1688], ["Ga", 0.8333, 1.0, 0.1688], ["Ga", 0.6667, 0.1667, 0.1688], ["Ga", 0.8333, 0.5, 0.1688], ["Ga", 0.0, 0.8333, 0.1688], ["Ga", 1.0, 0.3333, 0.1688], ["N", 0.0, 0.5, 0.1826], ["N", 0.1667, 0.8333, 0.1826], ["N", 0.0, 0.0, 0.1826], ["N", 0.1667, 0.3333, 0.1826], ["N", 0.3333, 0.6667, 0.1826], ["N", 0.3333, 0.1667, 0.1826], ["N", 0.5, 0.5, 0.1826], ["N", 0.6667, 0.8333, 0.1826], ["N", 0.5, 0.0, 0.1826], ["N", 0.6667, 0.3333, 0.1826], ["N", 0.8333, 0.6667, 0.1826], ["N", 0.8333, 0.1667, 0.1826], ["Ga", 0.0, 0.5, 0.225], ["Ga", 0.1667, 0.8333, 0.225], ["Ga", 0.0, 0.0, 0.225], ["Ga", 0.1667, 0.3333, 0.225], ["Ga", 0.3333, 0.6667, 0.225], ["Ga", 0.3333, 0.1667, 0.225], ["Ga", 0.5, 0.5, 0.225], ["Ga", 0.6667, 0.8333, 0.225], ["Ga", 0.5, 0.0, 0.225], ["Ga", 0.6667, 0.3333, 0.225], ["Ga", 0.8333, 0.6667, 0.225], ["Ga", 0.8333, 0.1667, 0.225], ["N", 0.1667, 0.6667, 0.2389], ["N", 0.3333, 1.0, 0.2389], ["N", 0.1667, 0.1667, 0.2389], ["N", 0.3333, 0.5, 0.2389], ["N", 0.5, 0.8333, 0.2389], ["N", 0.5, 0.3333, 0.2389], ["N", 0.6667, 0.6667, 0.2389], ["N", 0.8333, 1.0, 0.2389], ["N", 0.6667, 0.1667, 0.2389], ["N", 0.8333, 0.5, 0.2389], ["N", 0.0, 0.8333, 0.2389], ["N", 1.0, 0.3333, 0.2389], ["H", 0.3333, 1.0, 0.261], ["H", 0.1667, 0.1667, 0.261], ["H", 0.3333, 0.5, 0.261], ["H", 0.5, 0.8333, 0.261], ["H", 0.6667, 0.6667, 0.261], ["H", 0.6667, 0.1667, 0.261], ["H", 0.8333, 0.5, 0.261], ["H", 0.0, 0.8333, 0.261], ["H", 1.0, 0.3333, 0.261], ["Al", 0.4159, 0.3404, 0.8817], ["O", 0.4752, 0.5042, 0.9607], ["O", 0.026, 0.495, 0.9631], ["O", 0.2786, 0.2786, 0.7001], ["Mg", 0.7819, 0.9138, 0.8564], ["Al", 0.4325, 0.9165, 0.6887], ["O", 0.512, 0.3026, 0.9071], ["O", 0.0654, 0.4817, 0.8091], ["Al", 0.6049, 0.6368, 0.7368], ["O", 0.7031, 0.5856, 0.9196], ["Al", 0.6644, 0.4575, 0.8023], ["O", 0.7958, 0.4602, 0.8919], ["Al", 0.6238, 0.6522, 0.9435], ["O", 0.1791, 0.4926, 0.9261], ["O", 0.5606, 0.2088, 0.7511], ["O", 0.9599, 0.3519, 0.8633], ["O", 0.3352, 0.5211, 0.6993], ["O", 0.4218, 0.071, 0.6967], ["O", 0.8728, 0.2988, 0.7412], ["O", 0.123, 0.6746, 0.9083], ["Al", 0.7226, 0.4513, 0.6709], ["Al", 0.3268, 0.4677, 0.9318], ["Al", 0.9032, 0.2061, 0.8872], ["Al", 0.7194, 0.189, 0.9416], ["Mg", 0.8141, 0.7719, 0.7879], ["O", 0.3158, 0.9977, 0.8028], ["O", 0.5084, 0.5824, 0.6479], ["O", 0.744, 0.8213, 0.897], ["O", 0.5647, 0.0188, 0.9611], ["O", 0.4944, 0.451, 0.7397], ["O", 0.5548, 0.488, 0.8627], ["O", 0.8593, 0.197, 0.9632], ["O", 0.0194, 0.156, 0.9007], ["O", 0.7627, 0.019, 0.7559], ["O", 0.7733, 0.0466, 0.7038], ["Al", 0.0001, 0.339, 0.659], ["O", 0.6556, 0.6142, 0.8081], ["O", 0.5781, 0.7515, 0.8529], ["Al", 0.9568, 0.3137, 0.8262], ["O", 0.3372, 0.7263, 0.9603], ["Al", 0.5746, 0.0201, 0.8827], ["O", 0.0406, 0.9437, 0.7481], ["O", 0.118, 0.7945, 0.6483], ["O", 0.0034, 0.7836, 0.8003], ["O", 0.5981, 0.6212, 0.6979], ["O", 0.0637, 0.5904, 0.7425], ["Al", 0.244, 0.578, 0.8153], ["O", 0.7125, 0.8494, 0.6451], ["O", 0.8579, 0.8231, 0.6884], ["Mg", 0.7405, 0.2815, 0.7707], ["O", 0.4891, 0.9433, 0.7301], ["Al", 0.0329, 0.8726, 0.6727], ["O", 0.354, 0.5223, 0.8254], ["O", 0.066, 0.2076, 0.7295], ["O", 0.6891, 0.3312, 0.9546], ["O", 0.0324, 0.5061, 0.6462], ["O", 0.2532, 0.8869, 0.7503], ["Al", 0.9923, 0.8267, 0.9491], ["O", 0.8444, 0.6829, 0.8597], ["O", 0.1385, 0.3087, 0.6484], ["Mg", 0.3344, 0.1752, 0.8171], ["O", 0.2581, 0.761, 0.6941], ["Al", 0.5043, 0.8507, 0.9446], ["O", 0.7885, 0.4762, 0.7765], ["O", 0.7489, 0.0641, 0.8732], ["O", 0.8433, 0.4677, 0.6953], ["Mg", 0.7105, 0.0067, 0.6647], ["O", 0.4674, 0.9757, 0.8535], ["Al", 0.1629, 0.6428, 0.943], ["Al", 0.5635, 0.7504, 0.8906], ["Al", 0.0225, 0.3462, 0.945], ["O", 0.9952, 0.8216, 0.911], ["Al", 0.7067, 0.7127, 0.6669], ["O", 0.8204, 0.9449, 0.8078], ["O", 0.1581, 0.3122, 0.9601], ["O", 0.5485, 0.362, 0.6855], ["Al", 0.6794, 0.4152, 0.921], ["Mg", 0.9887, 0.5848, 0.7841], ["O", 0.3159, 0.6733, 0.6479], ["Al", 0.9454, 0.4465, 0.7198], ["Al", 0.1648, 0.9496, 0.779], ["O", 0.4873, 0.3318, 0.795], ["O", 0.7236, 0.4052, 0.8316], ["O", 0.1117, 0.7731, 0.9616], ["O", 0.0245, 0.7568, 0.705], ["Mg", 0.4282, 0.8192, 0.7667], ["O", 0.8169, 0.2084, 0.8022], ["O", 0.9901, 0.9596, 0.8477], ["Mg", 0.9867, 0.4887, 0.8924], ["Al", 0.6337, 0.915, 0.7259], ["Al", 0.4077, 0.9234, 0.8189], ["O", 0.7716, 0.6081, 0.6488], ["O", 0.517, 0.8683, 0.9063], ["Al", 0.7259, 0.4952, 0.8609], ["Al", 0.4912, 0.1925, 0.6673], ["Al", 0.4318, 0.652, 0.6731], ["O", 0.5337, 0.828, 0.6877], ["O", 0.3521, 0.1747, 0.6459], ["Al", 0.8826, 0.1515, 0.7322], ["O", 0.479, 0.6205, 0.9164], ["O", 0.2882, 0.9924, 0.9083], ["Al", 0.0028, 0.0582, 0.8156], ["Al", 0.8275, 0.7252, 0.8966], ["O", 0.7795, 0.7173, 0.7471], ["O", 0.6227, 0.801, 0.9598], ["Al", 0.1578, 0.8368, 0.8944], ["O", 0.2965, 0.3313, 0.9082], ["Mg", 0.1543, 0.1596, 0.9333], ["O", 0.8491, 0.1895, 0.6467], ["O", 0.8849, 0.2989, 0.9175], ["Al", 0.4273, 0.1329, 0.9242], ["O", 0.5114, 0.0097, 0.6522], ["O", 0.6572, 0.3046, 0.6468], ["O", 0.818, 0.718, 0.9634], ["O", 0.139, 0.8085, 0.8576], ["O", 0.3121, 0.2193, 0.8562], ["Al", 0.4514, 0.4332, 0.7008], ["Al", 0.005, 0.8077, 0.8399], ["O", 0.5915, 0.1315, 0.9128], ["Al", 0.416, 0.0579, 0.736], ["O", 0.145, 0.0853, 0.7961], ["Al", 0.5289, 0.5931, 0.8348], ["Al", 0.4689, 0.2987, 0.7581], ["O", 0.133, 0.0191, 0.6944], ["Al", 0.164, 0.6726, 0.6616], ["Mg", 0.1856, 0.16, 0.664], ["O", 0.0406, 0.9964, 0.9603], ["O", 0.3121, 0.1471, 0.7465], ["Mg", 0.1242, 0.1643, 0.8667], ["Al", 0.1549, 0.7534, 0.7248], ["Al", 0.1577, 0.1064, 0.7268], ["Al", 0.1798, 0.3611, 0.7068], ["O", 0.548, 0.7523, 0.7465], ["O", 0.3499, 0.1608, 0.9558], ["O", 0.3088, 0.7441, 0.8027], ["O", 0.0365, 0.9882, 0.6445], ["O", 0.0446, 0.3921, 0.6957], ["O", 0.0363, 0.2108, 0.8323], ["Al", 0.92, 0.812, 0.7237], ["O", 0.5526, 0.9571, 0.7956], ["Al", 0.7311, 0.0294, 0.7931]]}, "definitions": "The barrier for holes is the channel's valence edge less the insulator's, and that for electrons is the insulator's conduction edge less the channel's. By our own rule, the glass's valence edge passes over one filled level for every 20 anions, which in oxides usually puts it 0.2 to 0.7 eV under the highest, and with nitrogen can put it further. Its conduction edge passes over up to as many empty levels that are spread over fewer than ten atoms.", "run_times": ["r²SCAN and HSE06 on the channel's crystal (4 atoms): 11 s on 16 vCPUs (Intel Xeon).", "melt, quench and vibrations of the glass with PET-MAD, 6 runs (120 atoms): 1,024 to 1,135 s each on 4 vCPUs (Intel Xeon).", "r²SCAN relaxation of the glass in the DFT code, 6 runs (120 atoms): 125 to 513 s each on 16 vCPUs (AMD EPYC, Intel Xeon).", "levels of the glass in the DFT code, once with HSE06 and twice with dielectric-dependent PBE0, 6 runs (120 atoms): 179 to 343 s each on 16 vCPUs (AMD EPYC, Intel Xeon).", "melt and quench of the insulator on the channel with PET-MAD, 10 runs (309 atoms): 1,320 to 1,928 s each on 16 vCPUs (AMD EPYC).", "r²SCAN relaxation of the stack in the DFT code, 10 runs (399 atoms): 326 to 770 s each on 16 vCPUs (AMD EPYC, Intel Xeon)."]}